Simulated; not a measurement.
{"material": "amorphous Y₁O₀.₉₁N₀.₃₉ on monolayer MoS₂", "family": "amorphous insulators on monolayer channels", "design": {"channel": "MoS2", "host": "Y", "guest": null, "share": 0.5, "nitrogen": 0.3}, "what": "one periodic stack of partly crystallised Y₁O₀.₉₁N₀.₃₉ and monolayer MoS₂, with two interfaces", "formula": "Mo12Y48H8N20O46S24", "method": "A stack is periodic, with one perfect trigonal prismatic sheet of 12 formula units between the two faces of a film of the insulator. The film was melted and quenched alone by the learned potential PET-MAD, with every mass set to 25 u, and four hydrogens on each face, which extra anions balance (two H₂O in an oxide). Restraints kept it within 21 Å, the anions apart, and each hydrogen on an anion near its face. That potential, with D3's dispersion, laid the sheet on the film and set the stack's height. Then r²SCAN+rVV10 relaxed its atoms for up to about eight steps at Γ, and r²SCAN at one other k-point lined up the sheet and the film's middle by the potentials at their atoms. The insulator's edges are medians over 6 cells of the glass alone, which PET-MAD quenched and r²SCAN relaxed. They are from PBE0 with 1/ε∞ of exact exchange, in one snapshot of PET-MAD's zero-point and 300 K vibrations. The sheet is cut from the 2H crystal, as r²SCAN+rVV10 relaxes that. Its edges are the free sheet's in HSE06, each moved as spin–orbit coupling moves r²SCAN's. The code is our DFT code, but for the crystal, the spin–orbit shifts and the glass's ε∞, which are VASP's.", "check_against_measurements": {"summary": "This method failed its check, against 20 barriers for holes by photoemission on MoS₂ and WS₂ of one or more layers. A change of insulator was 1.31 eV off (root mean square), where 0.5 was allowed and predicting no change gives 1.28. The values were 1.0 eV off, and the worst, one each of TiO₂ and ZnO, 2.5 eV. Three changes of channel on silica were 0.95 eV off, against 0.57. Six conduction edges by internal photoemission were from 0.4 eV too low to 1.4 eV too high. These figures are from before hydrogen was tethered to the anions in the melt. The channel's gap, which the barrier for electrons subtracts, is unchecked, as are the density, the permittivity and the bonds.", "properties": {}}, "caveats": ["The barriers rest on the dipoles of the film's faces, which the potential and the assumed amount of hydrogen set, and the standard errors leave that out. The potential feels no long-range field, and nothing keeps a film unpolarised. So a stack's barriers are for the film's middle, between faces whose own can differ by 2 eV. An insulator that is grown on a sheet may meet it quite differently, and its screening of the sheet's gap isn't included.", "A stack has a gap if r²SCAN gives it over 0.3 eV at its one k-point. The others are averaged in, and the mean is unsound if they are the majority.", "By our own rule, a cell is partly crystallised if its cations' strongest Bragg peak is over half a perfect crystal's. Glassy ones have 0.15 to 0.4 of it, and some lie between.", "The hybrid's gaps of these glasses can miss those of real films by about 2 eV either way. Silica's is 9.9 eV against a measured 8.9 (Afanas'ev and Stesmans, 2000).", "The quick quench leaves defects in some films, such as molecules of water, or silicon with under four anions."], "caution": "Some of these results are doubtful; see the notes after them.", "this_stack": {"electron_barrier_ev": null, "hole_barrier_ev": null, "r2scan_gap_at_one_k_point_ev": 0.025}, "mean_of_all_stacks": {"electron_barrier_ev": null, "hole_barrier_ev": null, "percent_with_a_gap": 18.75}, "partly_crystallised": true, "strongest_bragg_peak_of_the_cations": 0.574, "closest_pair_across_without_hydrogen": {"atoms": "S–O", "angstrom": 2.96}, "hydrogens_on_no_anion": 0, "oxygens_with_two_or_more_hydrogens": 0, "quench_ps": 14.1, "structure_from_learned_potential": {"lattice_angstrom": [[11.0, 0.0, 0.0], [-5.5, 9.526, 0.0], [0.0, 0.0, 24.852]], "sites_fractional": [["Mo", 0.1636, 0.6545, 0.0614], ["S", 0.8307, 0.3226, 0.998], ["S", 0.8295, 0.3194, 0.1231], ["Mo", 0.3294, 0.9865, 0.0603], ["S", 0.996, 0.6522, 0.9989], ["S", 0.9972, 0.6547, 0.1234], ["Mo", 0.1616, 0.1558, 0.06], ["S", 0.8277, 0.8218, 0.9979], ["S", 0.8263, 0.8238, 0.1217], ["Mo", 0.3287, 0.4884, 0.0605], ["S", 0.9959, 0.1562, 0.9973], ["S", 0.9963, 0.1562, 0.1228], ["Mo", 0.4957, 0.8216, 0.0603], ["S", 0.1629, 0.4891, 0.998], ["S", 0.1635, 0.4889, 0.1237], ["Mo", 0.4949, 0.3216, 0.0596], ["S", 0.16, 0.9855, 0.9991], ["S", 0.1607, 0.9869, 0.1218], ["Mo", 0.661, 0.6546, 0.0601], ["S", 0.3284, 0.3224, 0.9972], ["S", 0.3283, 0.3207, 0.1221], ["Mo", 0.8283, 0.9901, 0.0599], ["S", 0.4946, 0.6547, 0.9974], ["S", 0.4956, 0.6555, 0.123], ["Mo", 0.6629, 0.1545, 0.0603], ["S", 0.3277, 0.8192, 0.9982], ["S", 0.3314, 0.8233, 0.1233], ["Mo", 0.8297, 0.4873, 0.0615], ["S", 0.4959, 0.1541, 0.9972], ["S", 0.4951, 0.1557, 0.1221], ["Mo", 0.9925, 0.8182, 0.0606], ["S", 0.6641, 0.4884, 0.9977], ["S", 0.661, 0.4874, 0.1231], ["Mo", 0.9973, 0.3227, 0.0606], ["S", 0.6612, 0.9882, 0.9972], ["S", 0.662, 0.9882, 0.1229], ["N", 0.8877, 0.7752, 0.7299], ["O", 0.8773, 0.7223, 0.2263], ["Y", 0.8278, 0.5252, 0.8783], ["O", 0.2234, 0.9308, 0.4321], ["O", 0.339, 0.8481, 0.5651], ["O", 0.9782, 0.0373, 0.7874], ["Y", 0.4808, 0.4771, 0.3445], ["O", 0.427, 0.2197, 0.7946], ["O", 0.0856, 0.3849, 0.2624], ["Y", 0.7297, 0.2391, 0.5306], ["O", 0.3207, 0.5711, 0.3413], ["O", 0.3297, 0.864, 0.6805], ["Y", 0.4929, 0.1188, 0.8582], ["O", 0.5907, 0.4519, 0.7248], ["O", 0.8776, 0.2758, 0.7482], ["Y", 0.091, 0.4367, 0.7807], ["O", 0.7624, 0.4947, 0.4015], ["N", 0.0338, 0.8466, 0.3249], ["Y", 0.8422, 0.9663, 0.59], ["N", 0.6803, 0.0206, 0.5516], ["Y", 0.165, 0.7827, 0.8357], ["Y", 0.0529, 0.9475, 0.4927], ["O", 0.5426, 0.5345, 0.5064], ["N", 0.2297, 0.7699, 0.2602], ["Y", 0.8657, 0.5853, 0.5796], ["O", 0.8081, 0.8438, 0.5042], ["Y", 0.8489, 0.8071, 0.8182], ["O", 0.0369, 0.5838, 0.3627], ["O", 0.5217, 0.7878, 0.2606], ["Y", 0.2143, 0.9201, 0.6125], ["Y", 0.5294, 0.7991, 0.3609], ["O", 0.4435, 0.9416, 0.3415], ["Y", 0.0838, 0.3901, 0.3554], ["O", 0.7031, 0.9092, 0.6687], ["Y", 0.1098, 0.8751, 0.2402], ["Y", 0.054, 0.3226, 0.5085], ["O", 0.5697, 0.6439, 0.4062], ["Y", 0.5304, 0.9337, 0.6214], ["Y", 0.6598, 0.2544, 0.3856], ["Y", 0.4438, 0.2947, 0.5075], ["Y", 0.2685, 0.1492, 0.3855], ["O", 0.4281, 0.6919, 0.6347], ["O", 0.1379, 0.2134, 0.3337], ["O", 0.8396, 0.292, 0.4551], ["Y", 0.1433, 0.2178, 0.2474], ["O", 0.828, 0.4597, 0.6775], ["Y", 0.7323, 0.814, 0.2407], ["N", 0.3559, 0.3432, 0.4298], ["O", 0.9878, 0.1544, 0.6535], ["O", 0.0214, 0.1215, 0.5369], ["Y", 0.3886, 0.9419, 0.4841], ["N", 0.7099, 0.879, 0.8689], ["Y", 0.7461, 0.3763, 0.7651], ["Y", 0.9342, 0.333, 0.6566], ["N", 0.6908, 0.6071, 0.6195], ["N", 0.6088, 0.1469, 0.6759], ["O", 0.6968, 0.3071, 0.8522], ["Y", 0.2008, 0.6096, 0.5968], ["O", 0.0232, 0.9429, 0.6104], ["O", 0.539, 0.1707, 0.4668], ["Y", 0.291, 0.5885, 0.2559], ["Y", 0.3517, 0.6921, 0.7167], ["O", 0.8465, 0.2702, 0.3409], ["O", 0.3012, 0.1298, 0.8908], ["O", 0.5191, 0.672, 0.764], ["Y", 0.4828, 0.2635, 0.2502], ["O", 0.6856, 0.5721, 0.837], ["Y", 0.1822, 0.1928, 0.6027], ["O", 0.1884, 0.9419, 0.778], ["O", 0.9334, 0.6762, 0.4942], ["O", 0.2492, 0.0929, 0.6744], ["O", 0.7415, 0.9537, 0.3822], ["Y", 0.1968, 0.1397, 0.8177], ["O", 0.1339, 0.4685, 0.4394], ["Y", 0.0251, 0.9942, 0.7054], ["O", 0.6524, 0.3691, 0.5574], ["O", 0.2634, 0.0781, 0.5394], ["N", 0.0641, 0.7005, 0.6214], ["Y", 0.7219, 0.6383, 0.4585], ["N", 0.136, 0.516, 0.6936], ["Y", 0.5955, 0.3596, 0.6451], ["N", 0.4957, 0.2774, 0.3366], ["Y", 0.4823, 0.5582, 0.5855], ["N", 0.3866, 0.4244, 0.251], ["N", 0.5357, 0.9961, 0.787], ["O", 0.2446, 0.3558, 0.8025], ["Y", 0.6976, 0.9402, 0.4685], ["N", 0.979, 0.7714, 0.8797], ["O", 0.0482, 0.0519, 0.424], ["Y", 0.2046, 0.8017, 0.3554], ["O", 0.2677, 0.0995, 0.2429], ["Y", 0.9587, 0.5235, 0.4443], ["Y", 0.7185, 0.0599, 0.7338], ["O", 0.2654, 0.6625, 0.801], ["Y", 0.3676, 0.5527, 0.4585], ["N", 0.4671, 0.8097, 0.4489], ["O", 0.6904, 0.6701, 0.3087], ["O", 0.4084, 0.3379, 0.6014], ["O", 0.6115, 0.1588, 0.2414], ["Y", 0.8605, 0.616, 0.3175], ["Y", 0.4818, 0.809, 0.8364], ["N", 0.8497, 0.4563, 0.248], ["Y", 0.005, 0.6577, 0.7073], ["N", 0.8975, 0.0378, 0.2574], ["Y", 0.4817, 0.4587, 0.7944], ["N", 0.9564, 0.5492, 0.8016], ["Y", 0.9381, 0.9922, 0.3468], ["O", 0.3667, 0.889, 0.8799], ["Y", 0.6795, 0.6901, 0.6966], ["Y", 0.4536, 0.9401, 0.2561], ["Y", 0.3989, 0.0547, 0.7291], ["N", 0.952, 0.4072, 0.567], ["Y", 0.8347, 0.2315, 0.258], ["N", 0.2586, 0.4653, 0.5458], ["H", 0.7954, 0.4502, 0.2139], ["H", 0.4414, 0.4741, 0.2167], ["H", 0.9519, 0.5177, 0.2358], ["H", 0.8527, 0.6524, 0.1988], ["H", 0.711, 0.8422, 0.9065], ["H", 0.9938, 0.8256, 0.9145], ["H", 0.7653, 0.9856, 0.873], ["H", 0.2571, 0.0811, 0.9236]]}, "structure_after_r2scan": {"lattice_angstrom": [[11.0, 0.0, 0.0], [-5.5, 9.526, 0.0], [0.0, 0.0, 24.852]], "sites_fractional": [["Mo", 0.1491, 0.6407, 0.0601], ["S", 0.8152, 0.307, 0.9978], ["S", 0.8155, 0.3046, 0.1229], ["Mo", 0.315, 0.9718, 0.0596], ["S", 0.9797, 0.6368, 0.9974], ["S", 0.9834, 0.6394, 0.1226], ["Mo", 0.1478, 0.1414, 0.0593], ["S", 0.8132, 0.8073, 0.9977], ["S", 0.8115, 0.8094, 0.1216], ["Mo", 0.3148, 0.4721, 0.0596], ["S", 0.9819, 0.1416, 0.9964], ["S", 0.983, 0.1418, 0.1226], ["Mo", 0.4822, 0.8081, 0.0594], ["S", 0.1491, 0.4743, 0.997], ["S", 0.1505, 0.4748, 0.1229], ["Mo", 0.4796, 0.3065, 0.0596], ["S", 0.145, 0.9703, 0.9986], ["S", 0.1454, 0.9708, 0.1218], ["Mo", 0.6468, 0.639, 0.0598], ["S", 0.3144, 0.3069, 0.9966], ["S", 0.3128, 0.3054, 0.1224], ["Mo", 0.8143, 0.9771, 0.0595], ["S", 0.4811, 0.64, 0.9968], ["S", 0.4804, 0.6402, 0.1226], ["Mo", 0.6475, 0.1388, 0.0603], ["S", 0.3145, 0.8059, 0.9971], ["S", 0.3168, 0.8075, 0.1226], ["Mo", 0.8148, 0.4728, 0.061], ["S", 0.482, 0.1398, 0.9971], ["S", 0.4799, 0.1398, 0.1222], ["Mo", 0.9775, 0.802, 0.06], ["S", 0.6491, 0.4731, 0.9973], ["S", 0.6463, 0.4721, 0.1233], ["Mo", 0.9834, 0.3074, 0.0598], ["S", 0.6474, 0.9748, 0.9968], ["S", 0.6474, 0.9733, 0.1233], ["N", 0.8882, 0.7804, 0.7296], ["O", 0.8837, 0.7271, 0.2247], ["Y", 0.8294, 0.535, 0.878], ["O", 0.2335, 0.9358, 0.4306], ["O", 0.3415, 0.8507, 0.565], ["O", 0.9819, 0.0443, 0.7879], ["Y", 0.4826, 0.4794, 0.3445], ["O", 0.4288, 0.2285, 0.7953], ["O", 0.0901, 0.3878, 0.2616], ["Y", 0.7384, 0.2462, 0.5315], ["O", 0.326, 0.5747, 0.3398], ["O", 0.337, 0.8711, 0.681], ["Y", 0.4936, 0.1254, 0.858], ["O", 0.5948, 0.4593, 0.724], ["O", 0.8802, 0.2836, 0.7482], ["Y", 0.0926, 0.4438, 0.7819], ["O", 0.7712, 0.5018, 0.403], ["N", 0.0411, 0.8517, 0.3251], ["Y", 0.8453, 0.9669, 0.5905], ["N", 0.6855, 0.0267, 0.5515], ["Y", 0.1659, 0.7892, 0.8354], ["Y", 0.0572, 0.9512, 0.4942], ["O", 0.5444, 0.5363, 0.5068], ["N", 0.2352, 0.7726, 0.2573], ["Y", 0.8714, 0.5897, 0.5804], ["O", 0.8128, 0.8503, 0.5032], ["Y", 0.8509, 0.8144, 0.8173], ["O", 0.0439, 0.5887, 0.3632], ["O", 0.5265, 0.7862, 0.2571], ["Y", 0.2212, 0.9265, 0.6129], ["Y", 0.5365, 0.8012, 0.361], ["O", 0.4483, 0.9393, 0.3387], ["Y", 0.0892, 0.3989, 0.355], ["O", 0.7069, 0.9164, 0.6692], ["Y", 0.1149, 0.8788, 0.2404], ["Y", 0.0582, 0.3245, 0.507], ["O", 0.5736, 0.6437, 0.4062], ["Y", 0.534, 0.9366, 0.6215], ["Y", 0.6705, 0.2652, 0.3879], ["Y", 0.4511, 0.2974, 0.5095], ["Y", 0.273, 0.1494, 0.3863], ["O", 0.4307, 0.6943, 0.6348], ["O", 0.1452, 0.2184, 0.3338], ["O", 0.8482, 0.2993, 0.4553], ["Y", 0.1503, 0.2216, 0.2483], ["O", 0.8289, 0.4639, 0.6757], ["Y", 0.7381, 0.8148, 0.2411], ["N", 0.3602, 0.3447, 0.4311], ["O", 0.9925, 0.1597, 0.6535], ["O", 0.0253, 0.1256, 0.5366], ["Y", 0.3957, 0.948, 0.4847], ["N", 0.7059, 0.876, 0.8701], ["Y", 0.7465, 0.3801, 0.7662], ["Y", 0.9405, 0.3386, 0.6574], ["N", 0.7018, 0.6297, 0.6164], ["N", 0.6107, 0.1527, 0.6755], ["O", 0.6965, 0.3163, 0.8534], ["Y", 0.2022, 0.6144, 0.5965], ["O", 0.0312, 0.9505, 0.6088], ["O", 0.5482, 0.178, 0.4678], ["Y", 0.2967, 0.5905, 0.2545], ["Y", 0.3512, 0.6946, 0.716], ["O", 0.8517, 0.274, 0.341], ["O", 0.2954, 0.1249, 0.8924], ["O", 0.5223, 0.6809, 0.7638], ["Y", 0.4878, 0.265, 0.2516], ["O", 0.6867, 0.5817, 0.8374], ["Y", 0.1855, 0.197, 0.6029], ["O", 0.1931, 0.9519, 0.7788], ["O", 0.9405, 0.6843, 0.4952], ["O", 0.2539, 0.0993, 0.6745], ["O", 0.7479, 0.9548, 0.3821], ["Y", 0.1993, 0.1479, 0.8186], ["O", 0.1421, 0.4743, 0.4392], ["Y", 0.0296, 1.0, 0.706], ["O", 0.6603, 0.3757, 0.5591], ["O", 0.2704, 0.0825, 0.5386], ["N", 0.0688, 0.7075, 0.6229], ["Y", 0.7273, 0.6447, 0.4603], ["N", 0.1357, 0.5201, 0.6945], ["Y", 0.5985, 0.3564, 0.6465], ["N", 0.4988, 0.2797, 0.3378], ["Y", 0.4845, 0.5596, 0.5859], ["N", 0.3921, 0.4258, 0.2499], ["N", 0.5426, 0.0101, 0.7883], ["O", 0.2488, 0.3647, 0.8036], ["Y", 0.7047, 0.949, 0.4686], ["N", 0.9814, 0.7799, 0.8808], ["O", 0.0544, 0.054, 0.4238], ["Y", 0.2134, 0.8068, 0.355], ["O", 0.2729, 0.1025, 0.2409], ["Y", 0.9685, 0.5325, 0.4461], ["Y", 0.7214, 0.0677, 0.7331], ["O", 0.2666, 0.6707, 0.8003], ["Y", 0.374, 0.56, 0.4591], ["N", 0.4735, 0.8143, 0.4485], ["O", 0.694, 0.6697, 0.3081], ["O", 0.4146, 0.3406, 0.6011], ["O", 0.6168, 0.1621, 0.2395], ["Y", 0.8668, 0.6204, 0.3193], ["Y", 0.4841, 0.818, 0.8343], ["N", 0.8546, 0.4609, 0.2484], ["Y", 0.0025, 0.6601, 0.7076], ["N", 0.9027, 0.0412, 0.2561], ["Y", 0.4853, 0.4669, 0.794], ["N", 0.9567, 0.5569, 0.8025], ["Y", 0.9455, 0.9991, 0.3471], ["O", 0.3682, 0.8946, 0.8803], ["Y", 0.6802, 0.6979, 0.6961], ["Y", 0.4612, 0.9407, 0.2542], ["Y", 0.4004, 0.0602, 0.7296], ["N", 0.963, 0.4179, 0.5658], ["Y", 0.8397, 0.2348, 0.2584], ["N", 0.2625, 0.4694, 0.5467], ["H", 0.8, 0.4483, 0.2136], ["H", 0.4571, 0.4836, 0.2188], ["H", 0.9572, 0.5226, 0.2367], ["H", 0.8565, 0.6404, 0.2062], ["H", 0.701, 0.8192, 0.9034], ["H", 0.9967, 0.8394, 0.9143], ["H", 0.7611, 0.9781, 0.8824], ["H", 0.2456, 0.055, 0.9197]]}, "definitions": "The barrier for holes is the channel's valence edge less the insulator's, and that for electrons is the insulator's conduction edge less the channel's. By our own rule, the glass's valence edge passes over one filled level for every 20 anions, which in oxides usually puts it 0.2 to 0.7 eV under the highest, and with nitrogen can put it further. Its conduction edge passes over up to as many empty levels that are spread over fewer than ten atoms.", "notes_on_the_results": {"caveats": ["Half or more of this design's stacks partly crystallised, so its mean barriers aren't those of a wholly amorphous insulator."], "why_null": "Most of this design's stacks have no gap, so charge can cross their interfaces and pin the line-up. The mean barriers are left null, as are those of each stack with no gap."}, "run_times": ["r²SCAN and HSE06 on the channel in our DFT code, 2 runs (3 to 12 atoms): 8 to 30 s each on 16 vCPUs (AMD EPYC, Intel Xeon).", "melt, quench and vibrations of the glass with PET-MAD, 6 runs (99 atoms): 997 to 1,136 s each on 4 vCPUs (Intel Xeon).", "r²SCAN relaxation of the glass in our DFT code, 6 runs (99 atoms): 90 to 743 s each on 16 vCPUs (AMD EPYC).", "levels of the glass in our DFT code, once with HSE06 and twice with dielectric-dependent PBE0, 6 runs (99 atoms): 201 to 365 s each on 16 vCPUs (AMD EPYC).", "melt and quench of the film with PET-MAD, 16 runs (122 atoms): 657 to 1,640 s each on 4 vCPUs (AMD EPYC, Intel Xeon).", "relaxation of the sheet on the film with PET-MAD and D3, 16 runs (158 atoms): 178 to 999 s each on 4 vCPUs (AMD EPYC, Intel Xeon).", "r²SCAN+rVV10 relaxation of the stack in our DFT code, 16 runs (158 atoms): 54 to 138 s each on 16 vCPUs (AMD EPYC, Intel Xeon)."]}